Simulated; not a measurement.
{"material": "amorphous SiO₂/largely crystalline HfO₂ with an oxide layer of 50% Ga and 50% Lu", "family": "dipole layers between amorphous silica and largely crystalline hafnia", "design": {"dopant": "Ga", "codopant": "Lu", "share": 50}, "added_cations_1e14_per_cm2": {"Ga": 3.63, "Lu": 3.63}, "method": "Learned potentials made this structure. NEP89 quenched the two films, and PET-MAD relaxed them, and then, with every mass set to 25 u, melted the middle of the stack at 5000 K, held it at 3200 K for 4.5 ps, cooled it to 1400 K in 9 ps and then to 100 K, and relaxed it. r²SCAN at 500 eV (PAW, Γ point, dipole correction) then relaxed it for up to 12 steps, towards 0.12 eV/Å. Atoms tagged 0 stayed where the potentials put them, and those tagged 2 moved as one body. The undoped stacks' and crystalline oxides' values were calculated beforehand in the DFT code, with the same PAW files. A threshold shift is the vacuum step of a blank, which is the same stack with a layer of HfO₂, less this stack's.", "check_against_measurements": "This method missed its check: for six elements, differences between mean shifts were 0.32 V off, where 0.25 was allowed and predicting no change gives 0.44. That supports a large change's direction, and not its size. The other quantities are unchecked. No measured shift was compared for Ga. No measured shift was compared for Lu.", "limits": "There is no silicon channel, gate metal or fixed charge, and the layer was put at the interface by hand. The potentials have no explicit long-range electrostatics. PET-MAD's energies favour large dipoles more than r²SCAN's do, so it probably exaggerates differences between layers. The slab's free faces can set its gap. The melt's height is fixed by an assumed volume for each oxide, which the added thickness mostly repeats.", "note": "This is one small glass. Its step scatters from glass to glass by 0.6 to 1.2 V, depending on the layer, so only the mean of many is a prediction. A state's shares are as the DFT code divides it among the atoms, and another division would give other shares.", "zero_of_the_shifts": "The blank only adds HfO₂ to HfO₂, which should shift nothing, yet its vacuum step lies 0.26 ± 0.05 V from that of the stack with no layer, for an unknown cause. So the zero of these shifts is unsure by about that much, and those from the blank were mostly more negative than the measured ones.", "threshold_shift_of_all_cells_V": {"mean": 0.022, "standard_error": 0.071, "cells": 127, "mean_from_the_stack_with_no_layer": 0.288}, "r2SCAN": {"vacuum_step_hafnia_less_silica_eV": -1.546, "slab_gap_eV": 3.851, "highest_filled_state_shares": {"O": 0.95, "Si": 0.0, "Hf": 0.05, "Lu": 0.0, "Ga": 0.0}, "lowest_empty_state_shares": {"O": 0.55, "Si": 0.01, "Hf": 0.17, "Lu": 0.06, "Ga": 0.2}, "threshold_shift_V": -0.099, "largest_force_left_eV_per_angstrom": 0.117, "dopants": {"Ga": {"effective_coordination_number": 4.28, "oxygen_bond_angstrom": 1.885, "share_of_its_oxygens_on_Si": 0.19, "share_of_its_oxygens_on_Hf": 0.81}, "Lu": {"effective_coordination_number": 6.01, "oxygen_bond_angstrom": 2.254, "share_of_its_oxygens_on_Si": 0.48, "share_of_its_oxygens_on_Hf": 0.71}}, "Si_O_Si_bridges": 42, "oxygens_on_one_Si": 12, "O_O_bonds": 0}, "structure_from_the_learned_potentials": {"cell_angstrom": [10.5, 10.5, 29.0], "elements": "O Si Si O O Si Si O O Si O O Si O O O O O Si O O O O O O O O O Si O O Si O O O Si Si O O O Si O O O Si O O Si O O Si Si Si O Si O O O O Si O O Si Si Si O Si Si O O O O O O Hf O Hf Hf O O O O Hf Hf O Hf O O O O O O Hf Hf O O Hf Hf O O Hf O O Hf Hf O O O O Hf Hf O O Hf O O Hf O O O O O Hf O O Hf O Hf O Hf O O O O Hf O O O Hf O O O O Hf O Lu Lu O O O Lu O O O Lu O Ga Ga Ga O O O Ga O", "tags": "01110100000101101000111101010101000000001111011110100011100101011101100111221122212122111222121122112212222111121121112212121211122222121122112111111111111111111111", "positions_angstrom": [[0.079, 10.281, 7.762], [6.3, 1.87, 13.848], [8.658, 6.205, 11.8], [0.665, 3.774, 9.921], [1.404, 2.57, 7.558], [6.995, 3.021, 9.193], [5.028, 10.358, 7.126], [2.867, 2.865, 5.448], [10.083, 4.404, 7.782], [9.795, 4.608, 6.17], [2.537, 8.238, 8.53], [8.542, 3.134, 9.558], [1.362, 2.436, 5.936], [9.26, 9.506, 11.892], [6.439, 1.64, 9.789], [9.0, 10.304, 5.603], [7.798, 7.492, 11.371], [5.268, 10.115, 8.705], [1.043, 3.939, 8.358], [8.203, 4.44, 5.819], [8.623, 9.13, 9.316], [6.208, 4.201, 9.969], [2.189, 6.153, 13.042], [0.728, 9.229, 10.098], [4.459, 1.349, 6.823], [10.094, 2.128, 14.055], [0.972, 0.906, 5.546], [6.733, 9.856, 10.992], [0.024, 10.211, 6.124], [1.187, 8.477, 12.504], [4.045, 9.175, 6.593], [4.197, 1.826, 11.815], [6.815, 3.069, 7.602], [0.403, 8.743, 5.603], [2.076, 5.134, 7.963], [9.358, 0.05, 8.814], [3.682, 5.298, 8.185], [0.218, 3.483, 5.41], [10.279, 6.094, 5.72], [7.656, 1.917, 5.483], [4.806, 4.487, 10.744], [0.737, 0.524, 12.402], [6.292, 3.381, 14.434], [4.318, 0.486, 10.904], [0.621, 7.326, 6.343], [3.963, 5.452, 9.759], [5.734, 2.029, 12.35], [5.7, 0.257, 10.098], [7.918, 5.375, 12.998], [2.228, 7.192, 6.133], [0.435, 9.635, 11.656], [4.264, 2.882, 6.294], [7.805, 0.562, 6.348], [8.265, 0.832, 7.893], [9.613, 3.958, 10.415], [3.919, 3.128, 10.892], [9.038, 5.478, 10.417], [6.435, 10.212, 6.344], [4.238, 3.925, 7.551], [1.128, 6.917, 12.09], [4.31, 6.599, 7.431], [1.262, 6.787, 10.461], [3.308, 7.849, 7.141], [1.885, 5.29, 14.404], [1.128, 7.892, 9.228], [9.668, 0.886, 10.128], [7.058, 3.302, 6.031], [8.087, 8.984, 10.833], [5.051, 5.2, 12.152], [5.545, 3.432, 5.414], [0.199, 7.421, 7.928], [9.555, 3.457, 11.955], [4.172, 7.225, 19.878], [4.391, 10.26, 19.82], [4.172, 3.649, 22.065], [0.29, 3.652, 23.539], [0.258, 5.249, 19.469], [5.262, 7.082, 16.377], [5.587, 5.404, 21.582], [3.058, 5.399, 21.777], [2.732, 0.148, 23.587], [2.672, 2.233, 18.372], [6.835, 1.898, 23.165], [3.28, 3.686, 17.152], [8.309, 5.4, 21.777], [6.836, 8.898, 23.165], [7.714, 10.268, 16.121], [1.488, 7.538, 18.954], [1.352, 3.862, 13.846], [7.981, 7.148, 23.589], [5.541, 3.652, 23.537], [5.584, 1.902, 21.579], [1.599, 1.819, 14.176], [1.587, 8.897, 23.166], [7.79, 1.252, 13.817], [9.707, 5.738, 17.851], [1.586, 5.398, 23.167], [4.173, 7.149, 22.066], [2.57, 2.465, 15.782], [10.282, 8.334, 17.098], [1.586, 1.898, 23.165], [0.29, 0.152, 23.538], [7.427, 7.17, 16.781], [9.423, 3.649, 22.065], [9.422, 7.151, 22.065], [0.29, 7.154, 23.541], [0.336, 1.903, 21.581], [3.605, 10.353, 17.059], [0.539, 5.894, 15.181], [1.287, 6.722, 16.998], [5.249, 5.587, 19.545], [3.059, 8.898, 21.777], [5.039, 2.634, 17.115], [5.427, 10.233, 16.195], [7.982, 0.148, 23.588], [1.551, 10.054, 18.599], [9.132, 1.38, 15.717], [9.639, 3.658, 19.909], [2.731, 7.146, 23.589], [3.058, 1.901, 21.776], [7.014, 3.244, 18.759], [8.308, 8.9, 21.777], [10.42, 8.994, 19.262], [2.732, 3.648, 23.59], [0.71, 0.733, 15.846], [9.422, 0.15, 22.064], [9.34, 1.582, 17.655], [8.494, 1.938, 19.321], [4.344, 3.814, 19.921], [4.171, 0.15, 22.064], [5.54, 0.153, 23.538], [0.337, 5.404, 21.582], [8.308, 1.9, 21.775], [5.54, 7.152, 23.54], [6.372, 9.147, 19.611], [0.336, 8.902, 21.581], [1.757, 5.004, 18.08], [5.257, 8.636, 15.174], [6.837, 5.398, 23.166], [5.587, 8.902, 21.582], [9.668, 7.052, 19.978], [9.538, 0.184, 20.004], [7.982, 3.648, 23.589], [3.232, 8.854, 18.628], [2.963, 5.259, 15.595], [9.637, 4.268, 14.082], [6.642, 3.94, 16.628], [5.329, 0.985, 14.748], [6.867, 0.552, 19.289], [3.157, 1.656, 12.988], [5.056, 1.914, 19.205], [5.919, 5.743, 15.132], [8.307, 8.807, 18.667], [6.832, 6.837, 19.551], [9.227, 1.366, 12.153], [5.442, 8.724, 17.887], [2.004, 0.9, 17.259], [8.476, 8.734, 16.753], [6.157, 5.001, 13.518], [5.013, 5.306, 17.573], [8.581, 3.341, 15.755], [10.126, 6.388, 12.535], [8.327, 6.811, 18.507], [3.162, 7.573, 16.964]]}, "structure_after_r2SCAN": {"cell_angstrom": [10.5, 10.5, 29.0], "elements": "O Si Si O O Si Si O O Si O O Si O O O O O Si O O O O O O O O O Si O O Si O O O Si Si O O O Si O O O Si O O Si O O Si Si Si O Si O O O O Si O O Si Si Si O Si Si O O O O O O Hf O Hf Hf O O O O Hf Hf O Hf O O O O O O Hf Hf O O Hf Hf O O Hf O O Hf Hf O O O O Hf Hf O O Hf O O Hf O O O O O Hf O O Hf O Hf O Hf O O O O Hf O O O Hf O O O O Hf O Lu Lu O O O Lu O O O Lu O Ga Ga Ga O O O Ga O", "tags": "01110100000101101000111101010101000000001111011110100011100101011101100111221122212122111222121122112212222111121121112212121211122222121122112111111111111111111111", "positions_angstrom": [[0.079, 10.281, 7.762], [6.275, 1.863, 13.834], [8.656, 6.186, 11.784], [0.669, 3.772, 9.918], [1.404, 2.57, 7.558], [6.994, 3.018, 9.194], [5.028, 10.358, 7.126], [2.867, 2.865, 5.448], [10.083, 4.404, 7.782], [9.795, 4.608, 6.17], [2.537, 8.238, 8.53], [8.544, 3.117, 9.561], [1.362, 2.436, 5.936], [9.259, 9.489, 11.888], [6.434, 1.639, 9.784], [9.0, 10.304, 5.603], [7.804, 7.48, 11.361], [5.268, 10.115, 8.705], [1.043, 3.939, 8.358], [8.203, 4.44, 5.819], [8.627, 9.129, 9.312], [6.213, 4.2, 9.97], [2.211, 6.138, 12.997], [0.726, 9.217, 10.1], [4.459, 1.349, 6.823], [10.107, 2.137, 14.043], [0.972, 0.906, 5.546], [6.738, 9.853, 10.987], [0.024, 10.211, 6.124], [1.171, 8.451, 12.505], [4.045, 9.175, 6.593], [4.196, 1.833, 11.792], [6.815, 3.069, 7.602], [0.403, 8.743, 5.603], [2.076, 5.134, 7.963], [9.358, 0.05, 8.814], [3.682, 5.298, 8.185], [0.218, 3.483, 5.41], [10.279, 6.094, 5.72], [7.656, 1.917, 5.483], [4.806, 4.486, 10.736], [0.737, 0.502, 12.411], [6.24, 3.363, 14.447], [4.323, 0.48, 10.909], [0.621, 7.326, 6.343], [3.971, 5.459, 9.755], [5.734, 2.051, 12.331], [5.7, 0.254, 10.096], [7.918, 5.352, 12.976], [2.228, 7.192, 6.133], [0.435, 9.619, 11.656], [4.264, 2.882, 6.294], [7.805, 0.562, 6.348], [8.265, 0.832, 7.893], [9.617, 3.951, 10.403], [3.915, 3.127, 10.86], [9.039, 5.47, 10.397], [6.435, 10.212, 6.344], [4.238, 3.925, 7.551], [1.129, 6.897, 12.071], [4.31, 6.599, 7.431], [1.25, 6.773, 10.444], [3.308, 7.849, 7.141], [1.956, 5.268, 14.364], [1.127, 7.888, 9.223], [9.68, 0.88, 10.125], [7.058, 3.302, 6.031], [8.088, 8.976, 10.827], [5.047, 5.179, 12.155], [5.545, 3.432, 5.414], [0.199, 7.421, 7.928], [9.564, 3.46, 11.943], [4.211, 7.233, 19.847], [4.418, 10.246, 19.79], [4.217, 3.656, 22.038], [0.335, 3.658, 23.513], [0.305, 5.249, 19.437], [5.268, 7.082, 16.332], [5.632, 5.411, 21.556], [3.102, 5.406, 21.75], [2.777, 0.154, 23.561], [2.72, 2.227, 18.346], [6.88, 1.905, 23.139], [3.308, 3.687, 17.112], [8.354, 5.406, 21.751], [6.881, 8.904, 23.139], [7.715, 10.286, 16.116], [1.512, 7.546, 18.941], [1.377, 3.855, 13.819], [8.026, 7.154, 23.563], [5.586, 3.659, 23.511], [5.63, 1.908, 21.553], [1.609, 1.82, 14.157], [1.632, 8.903, 23.14], [7.781, 1.28, 13.816], [9.769, 5.771, 17.829], [1.631, 5.404, 23.141], [4.218, 7.156, 22.04], [2.578, 2.456, 15.767], [10.301, 8.356, 17.069], [1.631, 1.905, 23.139], [0.335, 0.158, 23.512], [7.454, 7.189, 16.769], [9.468, 3.656, 22.039], [9.467, 7.157, 22.039], [0.335, 7.16, 23.515], [0.38, 1.909, 21.555], [3.625, 10.355, 17.036], [0.628, 5.884, 15.162], [1.272, 6.76, 16.98], [5.281, 5.588, 19.521], [3.104, 8.905, 21.751], [5.069, 2.63, 17.08], [5.442, 10.223, 16.17], [8.027, 0.154, 23.562], [1.571, 10.056, 18.569], [9.144, 1.4, 15.702], [9.662, 3.672, 19.884], [2.776, 7.152, 23.563], [3.103, 1.907, 21.75], [7.038, 3.263, 18.732], [8.353, 8.906, 21.751], [10.439, 9.015, 19.246], [2.777, 3.655, 23.564], [0.7, 0.743, 15.84], [9.467, 0.156, 22.038], [9.335, 1.611, 17.634], [8.499, 1.953, 19.302], [4.38, 3.818, 19.899], [4.216, 0.156, 22.038], [5.585, 0.16, 23.512], [0.382, 5.41, 21.556], [8.353, 1.907, 21.749], [5.584, 7.159, 23.514], [6.385, 9.147, 19.578], [0.382, 8.909, 21.555], [1.785, 5.013, 18.016], [5.256, 8.636, 15.15], [6.882, 5.404, 23.14], [5.632, 8.909, 21.556], [9.697, 7.05, 19.953], [9.564, 0.199, 19.977], [8.027, 3.654, 23.563], [3.254, 8.844, 18.596], [3.094, 5.206, 15.495], [9.67, 4.292, 14.058], [6.658, 3.952, 16.602], [5.312, 0.942, 14.7], [6.88, 0.554, 19.254], [3.161, 1.67, 12.971], [5.046, 1.908, 19.168], [6.01, 5.756, 15.121], [8.332, 8.819, 18.654], [6.866, 6.842, 19.53], [9.227, 1.363, 12.152], [5.453, 8.717, 17.849], [2.021, 0.899, 17.237], [8.49, 8.755, 16.741], [6.159, 4.978, 13.515], [5.04, 5.316, 17.552], [8.597, 3.371, 15.724], [10.128, 6.358, 12.524], [8.362, 6.82, 18.487], [3.164, 7.564, 16.929]]}, "run_times": ["melt and quench of 2 cells with the learned potential PET-MAD, 64 runs (164 atoms): 2,019 to 6,539 s each on 4 vCPUs (AMD EPYC, Intel Xeon).", "r²SCAN relaxation, 128 runs (164 atoms): 152 to 1,283 s each on 16 vCPUs (AMD EPYC, Intel Xeon).", "HSE06 single point, 3 runs (164 atoms): 629 to 732 s each on 16 vCPUs (AMD EPYC)."]}